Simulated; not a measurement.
{"formula": "Mg3In8", "space_group": "C2/m", "property": "relaxed structure and formation energy", "method": {"name": "r²SCAN", "program": "dft", "known_error": "On alloys and other crystals with few anions or none in our tests, it missed measured formation enthalpies by 0.05 eV per atom and volumes by 1.5% on average. Its competing phases and elements may have used any of our builds. Put on one zero, their energies agreed within 0.13 meV per atom in nine of ten, but about one magnetic run in fifty ended in another state."}, "notes": ["A learned potential took the relaxation's first steps, and DFT finished it. No distortion of lower symmetry was looked for, except any that an order of spins or orbitals brings, so the crystal may be unstable against one.", "The hull is built from a list of measured and predicted phases of these elements, in the same method. Most of those were relaxed by a learned potential and then loosely by DFT, which in a few left the potential's cell as it was.", "The states at the Fermi level are averaged over about 0.1 eV.", "A label such as Mg1 counts that element's sites, in the structure's order.", "The formation energy is relative to hcp Mg and tetragonal In.", "Our list of phases has no other structure of this formula, so none was compared."], "structure": {"cell": {"a": 10.419, "b": 4.515, "c": 11.73, "beta": 104.87}, "sites": [["Mg", "2a", 0, 0, 0], ["Mg", "4i", 0.0936, 0, 0.6376], ["In", "4i", 0.1797, 0, 0.2745], ["In", "4i", 0.2739, 0, 0.9097], ["In", "4i", 0.3679, 0, 0.5449], ["In", "4i", 0.4529, 0, 0.1815]], "relaxed_in": "r²SCAN", "before_relaxation": {"source": "a calculated one from the Alexandria database", "space_group": "C2/m", "cell": {"a": 10.184, "b": 4.633, "c": 12.103, "beta": 104.52}, "sites": [["Mg", "2a", 0, 0, 0], ["Mg", "4i", 0.0929, 0, 0.6359], ["In", "4i", 0.182, 0, 0.2755], ["In", "4i", 0.2722, 0, 0.9102], ["In", "4i", 0.3665, 0, 0.5456], ["In", "4i", 0.4553, 0, 0.1829]]}}, "values": {"formation_energy_eV_per_atom": -0.067, "energy_above_hull_meV_per_atom": 25, "cohesive_energy_eV_per_atom": 2.28, "band_gap_eV": 0.0, "states_at_fermi_level_per_eV_per_atom": 0.38, "unenhanced_sommerfeld_coefficient_mJ_per_K2_per_mol_of_atoms": 0.91, "density_g_per_cm3": 6.17, "volume_Å3_per_atom": 24.24, "magnetic_order": "none", "dimensions_of_bonding": 3, "is_polar": false, "nearest_neighbours_Å": {"In–In": 3.19, "Mg–In": 3.21}, "neighbours": {"Mg1": "12 In at 3.23 to 3.29 Å [cuboctahedron]", "Mg2": "11 In at 3.21 to 3.31 Å and 1 Mg at 3.32 Å [cuboctahedron]", "In1": "8 In at 3.22 to 3.30 Å and 4 Mg (2 at 3.24, 1 at 3.27 and 1 at 3.28 Å) [cuboctahedron]", "In2": "8 In at 3.22 to 3.29 Å and 4 Mg (2 at 3.24, 1 at 3.26 and 1 at 3.29 Å) [cuboctahedron]", "In3": "7 In at 3.19 to 3.30 Å and 5 Mg (2 at 3.21, 2 at 3.24 and 1 at 3.31 Å) [cuboctahedron]", "In4": "4 Mg (2 at 3.22 and 2 at 3.23 Å) and 8 In at 3.24 to 3.30 Å [cuboctahedron]"}, "lowest_mixture_of_other_formulas": [{"formula": "Mg2In5", "space_group": "P4/mbm", "share_of_atoms": 0.955, "formation_energy_eV_per_atom": -0.096, "structure_is_by_analogy": true}, {"formula": "In", "share_of_atoms": 0.045}], "energy_above_that_mixture_meV_per_atom": 25}, "notes_on_the_results": {"notes": ["The relaxed crystal is itself among the listed phases, one from Alexandria.", "No lower state came from starting with parallel or opposed spins."]}, "run_times": {"relaxation_and_ground_state": ["The learned potential PET-MAD, first guess at the structure, which DFT may not use (11 atoms): 12 s on 4 vCPUs (AMD EPYC).", "r²SCAN single point, 3 runs (11 atoms): from 11 s (128 k-points, light settings) to 20 s (50 k-points, spin-polarised) on 4 vCPUs (AMD EPYC), summing to 45 s.", "r²SCAN single point, 8 runs: from 8 s (11 atoms, 120 k-points, spin-polarised, light settings) to 20 s (22 atoms, 64 k-points, spin-polarised, light settings) on 16 vCPUs (AMD EPYC), summing to 1.8 min.", "r²SCAN relaxation, 2 runs (11 atoms): 24 s (180 k-points, 9 steps) and 26 s (384 k-points, 7 steps) on 16 vCPUs (AMD EPYC).", "r²SCAN single point with band energies (11 atoms, 180 k-points, bands at 270 k-points): 15 s on 16 vCPUs (AMD EPYC).", "Together these used 49 vCPU-minutes."]}}